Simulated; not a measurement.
{"formula": "Zr6CoGa2", "space_group": "P-62m", "property": "phonon-limited electrical resistivity", "method": {"name": "An attempt at harmonic phonons and their coupling to the electrons by linear response in r²SCAN, without spin–orbit coupling, and then at the Boltzmann equation, whose result our own script scales to the converged plasma energy", "program": "dft", "known_error": "In our tests it gave 0.35 to 1.6 times the measured resistivities of 37 compounds, and typically 0.85 times."}, "notes": ["Spin fluctuations are left out, and if they are strong here they would add to the resistivity.", "The remaining notes are on the crystal's structure and ground state.", "r²SCAN puts the magnetic metals Cr, Fe and Co too low in energy beside many of their compounds, so one that has been made can seem unstable, most of all where that element is among its competing phases."], "caution": "Some of these results are doubtful; see the notes after them.", "values": {"resistivity_300K_microohm_cm": null}, "structure": {"cell": {"a": 7.83, "c": 3.362}, "sites": [["Zr", "3f", 0.4049, 0, 0], ["Zr", "3g", 0.7523, 0, 0.5], ["Co", "1a", 0, 0, 0], ["Ga", "2d", "1/3", "2/3", 0.5]], "relaxed_in": "r²SCAN", "starting_structure": "a calculated one from the Materials Project"}, "ground_state": {"method": "r²SCAN", "program": "dft", "energy_above_hull_meV_per_atom": 11, "magnetic_order": "ferromagnetic", "kind_of_order_is_decided_in_this_method": false}, "notes_on_the_results": {"notes": ["No value is given. The ground state has moments, which a run in PBEsol didn't keep, and this calculation is of the crystal without them.", "The run's numbers follow all the same. They may be far off.", "The DFT code relaxed the crystal again in r²SCAN, where its volume is 0.1% smaller. Linear response gave its harmonic phonons and their coupling to the electrons, on a mesh that stands for a supercell 13 Å wide. The electrons' smearing of 0.4 eV, with which the phonons were calculated, can hide a weak charge-density wave. For the sums over the Fermi surface, the phonons and their coupling were interpolated onto a much denser mesh.", "By the Boltzmann equation, phonons give a perfect crystal 101 μΩ cm at 300 K, as the inverse of its mean conductivity. It is 181 in the plane of a and b, and 53.5 along c.", "Carriers, in r²SCAN: a plasma energy of 3.79 eV, 1.26 states per eV per atom at the Fermi level, and a root mean square speed of 0.29 × 10⁶ m/s. The plasma energy is a root mean square over directions. It is 2.50 in the plane of a and b, and 5.54 along c. The density of states is averaged over much less than 0.1 eV, and a mean over that range differs from it.", "Scattering: λ = 1.09, and λ_tr = 1.37 with each collision counted by how much it turns the current. Half of λ_tr comes from phonons under 11.6 meV. The lifetime, by Drude's formula, is 3.37 fs.", "In μΩ cm, the resistivity is 1207 λ_tr over the square of the plasma energy in eV, times 0.98 for how fully 300 K excites the phonons, and times 0.90 for the rest: the current favours the states that scatter least, and the bands change within kT of the Fermi level. With only the temperature and the phonons' excitation changed, as in Ziman's formula, it rises by 0.349% per K at 300 K, and falls to 19.3 μΩ cm at 77 K, where that formula errs high. Half of the resistivity at 77 K comes from phonons under 10.2 meV.", "The mean free path, weighted by the current, is 1.28 nm. That is so short that a real crystal's resistivity would begin to saturate, below this value. A square wire 8 nm wide along c, the best of three directions at right angles, would have 56.9 μΩ cm, if its walls scatter every electron diffusely. Wires in other directions may differ: in our two tests on cubic metals, they gave up to 7% more in NiAl, and about twice as much in ReO₃.", "By Drude's formula, the resistivity is scaled from the plasma energy on the Fermi surface's mesh to the converged one. The mean free path isn't scaled, and its change with the mesh isn't given. With an eighth of the points on the mesh for the Fermi surface, the resistivity comes out within 1%, and the wire's differs by 1%. The density of states on the mesh for the Fermi surface is 3% below the converged one, so λ is probably about as much too low. The figure that is given for the states at the Fermi level is the converged one, and not the mesh's. The phonons' own mesh wasn't refined.", "The remaining notes are on the crystal's structure and ground state.", "The magnetic order is undecided, since the lowest states are too close to rank with confidence. DFT often gives a metal weak moments that the real one lacks, so this one's may not be real."]}, "run_times": {"this_property": ["r²SCAN single point, 2 runs (9 atoms): 6 s (63 k-points) and 17 s (735 k-points) on 4 vCPUs (AMD EPYC).", "r²SCAN relaxation (9 atoms, 275 k-points, 4 steps): 24 s on 4 vCPUs (AMD EPYC).", "r²SCAN relaxation (9 atoms, 735 k-points, 4 steps): 10 s on 16 vCPUs (AMD EPYC).", "r²SCAN DFPT electron–phonon coupling with its ground state, Boltzmann resistivity and Eliashberg equations (9 atoms, 128 k-points, 16-point q-mesh, 3,456-point fine k- and q-mesh): 5.5 min on 60 vCPUs (Intel Xeon).", "Together these used 5.6 vCPU-hours."]}}